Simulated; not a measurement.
{"formula": "AgCuO2", "space_group": "C2/m", "property": "phonon-limited electrical resistivity", "method": {"name": "An attempt at harmonic phonons and their coupling to the electrons by linear response in r²SCAN, without spin–orbit coupling, and then at the Boltzmann equation, whose result our own script scales to the converged plasma energy", "program": "dft", "known_error": "In our tests it gave 0.35 to 1.6 times the measured resistivities of 37 compounds, and typically 0.85 times. Those runs had passed the checks that this one failed."}, "notes": ["The DFT code relaxed the crystal again in r²SCAN, where its volume is the same. Linear response gave its harmonic phonons and their coupling to the electrons, on a mesh that stands for a supercell 11 Å wide. The electrons' smearing of 0.4 eV, with which the phonons were calculated, can hide a weak charge-density wave. For the sums over the Fermi surface, the phonons and their coupling were interpolated onto a much denser mesh.", "The remaining notes are on the crystal's structure and ground state.", "A real form can lie above another if it is made at high pressure or temperature. DFT can also misrank two forms, as r²SCAN puts rutile above anatase, and hcp Co above bcc.", "r²SCAN binds monovalent Cu in oxides too weakly against divalent Cu and the metal, by about 0.1 eV for each Cu atom in our test against measurement. So it makes Cu₂O unstable against CuO and Cu, though the real one is stable."], "caution": "Some of these results are doubtful; see the notes after them.", "structure": {"cell": {"a": 6.18, "b": 2.781, "c": 5.909, "beta": 108.84}, "sites": [["Ag", "2a", 0, 0, 0], ["Cu", "2d", 0, 0.5, 0.5], ["O", "4i", 0.1324, 0, 0.7047]], "relaxed_in": "r²SCAN", "starting_structure": "a measured one from the Crystallography Open Database"}, "values": {"resistivity_300K_microohm_cm": null}, "ground_state": {"method": "r²SCAN", "program": "dft", "energy_above_hull_meV_per_atom": 28, "magnetic_order": "none"}, "notes_on_the_results": {"notes": ["No value is given. It is a semimetal or a poor metal, with a plasma energy of 0.4 eV in r²SCAN, whose few carriers depend too much on the functional and the mesh.", "Its Fermi surface has features that are too fine for the mesh. The run's numbers follow all the same. They may be far off.", "By the Boltzmann equation, phonons give a perfect crystal 205 μΩ cm at 300 K, as the inverse of its mean conductivity. Its principal values are 134 along b, 220 at 31° to c and 385 at 12° to a.", "Carriers, in r²SCAN: a plasma energy of 0.39 eV, 0.08 states per eV per atom at the Fermi level, and a root mean square speed of 0.09 × 10⁶ m/s. The plasma energy is a root mean square over directions. Its principal values are 0.263 at 27° to a, 0.404 at 46° to c and 0.482 along b. The density of states is averaged over much less than 0.1 eV, and a mean over that range differs from it.", "Scattering: λ = 0.06, and λ_tr = 0.06 with each collision counted by how much it turns the current. Half of λ_tr comes from phonons under 19.7 meV. The lifetime, by Drude's formula, is 154 fs.", "In μΩ cm, the resistivity is 1207 λ_tr over the square of the plasma energy in eV, times 0.87 for how fully 300 K excites the phonons, and times 0.49 for the rest: the current favours the states that scatter least, and the bands change within kT of the Fermi level. With only the temperature and the phonons' excitation changed, as in Ziman's formula, it rises by 0.412% per K at 300 K, and falls to 30.6 μΩ cm at 77 K, where that formula errs high. Half of the resistivity at 77 K comes from phonons under 4.0 meV.", "The mean free path, weighted by the current, is 11.1 nm. A square wire 8 nm wide along b, the best of three directions at right angles, would have 263 μΩ cm, if its walls scatter every electron diffusely. That isn't converged, so it isn't among the values.", "By Drude's formula, the resistivity is scaled from the plasma energy on the Fermi surface's mesh to the converged one. The mean free path isn't scaled, and its change with the mesh isn't given. With an eighth of the points on the mesh for the Fermi surface, the resistivity comes out 122% higher, and changes by up to 143% along single directions, and the wire's differs by 46%. That is usually mostly the coarser mesh's own error, and no error bar. The full mesh's density of states is within 3% of the converged one. The phonons' own mesh wasn't refined. At q = (0.5, 0.5, 0), q = (0.5, 0.5, −0.5), q = (1, 0, 0) and q = (1, 0, −0.5) in the reciprocal axes of the cell that is given, where a distortion would double the primitive cell, the phonons are merely interpolated, so an instability there could be missed. The usual correction of the interpolated phonons, from a finer mesh of k-points, couldn't be had, so they are interpolated plainly, which can put λ a fifth or more off.", "The remaining notes are on the crystal's structure and ground state.", "The crystal lies 28 meV per atom above another structure of this formula, in space group P6_3/mmc.", "The ground state's bands, in r²SCAN, touch or overlap only slightly, and that functional can close a real gap."]}, "run_times": {"this_property": ["r²SCAN single point (4 atoms, 192 k-points): 5 s on 4 vCPUs (AMD EPYC).", "r²SCAN relaxation (4 atoms, 800 k-points, 2 steps): 11 s on 4 vCPUs (AMD EPYC).", "r²SCAN relaxation (4 atoms, 4,608 k-points, 2 steps): 17 s on 16 vCPUs (AMD EPYC).", "r²SCAN DFPT electron–phonon coupling with its ground state, Boltzmann resistivity and Eliashberg equations (4 atoms, 810 k-points, 30-point q-mesh, 15,360-point fine k- and q-mesh): 51 min on 60 vCPUs (AMD EPYC).", "Together these used 51 vCPU-hours."]}}